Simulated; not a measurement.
{"formula": "AgBe4SbO7", "space_group": "P6_3mc", "property": "spin–orbit splittings at the band edges", "method": {"name": "r²SCAN with spin–orbit coupling", "program": "dft", "known_error": "In our tests on 11 semiconductors with no atom heavier than tellurium, r²SCAN's split-off energies were typically 5% under the measured ones (in Carrier and Wei, arXiv:cond-mat/0403409), while its gaps are usually too narrow, and its spin splittings have had only one test against measurement (Sakano et al., arXiv:1205.3005)."}, "notes": ["The bands, and so the gap, were made self-consistent with spin–orbit coupling, with no atom moved.", "The remaining notes are on the crystal's structure and ground state.", "r²SCAN puts Cu's and Ag's filled d levels too high, so such a compound's gap is typically 0.8 to 1.5 eV too narrow, and can close."], "structure": {"cell": {"a": 5.456, "c": 8.892}, "sites": [["Ag", "2b", "1/3", "2/3", 0], ["Be", "2a", 0, 0, 0.0639], ["Be", "6c", 0.1656, 0.8344, 0.3116], ["Sb", "2b", "1/3", "2/3", 0.6247], ["O", "2a", 0, 0, 0.2496], ["O", "6c", 0.1615, 0.8385, 0.4964], ["O", "6c", 0.4954, 0.5046, 0.2535]], "relaxed_in": "r²SCAN", "starting_structure": "a guess, made by putting other elements into another crystal's structure, and relaxing or resizing it with learned potentials"}, "values": {"r²SCAN_gap_without_the_coupling_eV": 3.03, "r²SCAN_gap_with_the_coupling_eV": 2.93, "valence_top_at": "M", "conduction_bottom_at": "Γ", "valence_spin_splitting_meV": 0, "valence_spin_splitting_coefficient_α_eV_Å": "under 0.05", "conduction_spin_splitting_meV": 0, "conduction_spin_splitting_coefficient_α_eV_Å": "under 0.05"}, "ground_state": {"method": "r²SCAN", "program": "dft", "energy_above_hull_meV_per_atom": 0, "magnetic_order": "none"}, "notes_on_the_results": {"notes": ["Without the coupling, neither edge is a threefold level that lies clear of the other bands, so no split-off energy is given.", "Spins at the valence edge: the band's two branches lie within 1 meV of each other. Near M they have no splitting that is linear in k, or one with a coefficient under 0.05 eV Å. The fit gives about 0.008, which is too small to be resolved here.", "Spins at the conduction edge: the band's two branches lie within 1 meV of each other. Near Γ they have no splitting that is linear in k, or one with a coefficient under 0.05 eV Å."]}, "run_times": {"this_property": ["r²SCAN+SOC single point with band energies (26 atoms, 75 k-points, with a search for the band edges over many further k-points): 52 s on 16 vCPUs (Intel Xeon)."]}}